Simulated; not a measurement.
{"formula": "Tl4OIBr", "space_group": "P2_1/m", "property": "Bader charges", "method": {"name": "r²SCAN+rVV10, with Bader's analysis of the density", "program": "our DFT code", "known_error": "In our tests on over 100 crystals, our DFT code's and VASP's mean charges of an element differed by 0.01 e in the median, and by about 0.3 e at most, in perchlorates, where our DFT code's match a calculation with all the electrons."}, "notes": ["A Bader charge is not an oxidation state: in a salt it's usually smaller, and in an alloy it also counts how the atoms share the space.", "Our own script averages the atoms' charges, and gives any maximum of the density on a bond between two like atoms of a non-metal or metalloid to those atoms.", "The values leave out spin–orbit coupling.", "The remaining notes are on the crystal's structure and ground state.", "The gap in r²SCAN+rVV10 is typically 20 to 30% too narrow, by our tests.", "With spin–orbit coupling a gap in r²SCAN+rVV10 is usually too narrow, so it needn't be nearer the real one than the gap without."], "values": {"mean_charges_e": {"Tl": 0.61, "O": -1.17, "I": -0.59, "Br": -0.68}, "mean_basin_volumes_Å3": {"Tl": 31.0, "O": 15.2, "I": 44.8, "Br": 35.1}}, "structure": {"cell": {"a": 6.538, "b": 6.988, "c": 9.861, "beta": 103.63}, "sites": [["Tl", "2e", 0.1944, 0.25, 0.3385], ["Tl", "2e", 0.7875, 0.25, 0.966], ["Tl", "4f", 0.3391, 0.0018, 0.7199], ["O", "2e", 0.8534, 0.25, 0.2113], ["I", "2e", 0.8731, 0.25, 0.5954], ["Br", "2e", 0.2947, 0.25, 0.0134]], "relaxed_in": "r²SCAN+rVV10", "starting_structure": "a calculated one from the Alexandria database"}, "ground_state": {"method": "r²SCAN+rVV10", "program": "our DFT code", "energy_above_hull_meV_per_atom": 12, "magnetic_order": "none"}, "run_times": {"this_property": ["Our DFT code, r²SCAN+rVV10 single point with Bader charges (14 atoms, 90 k-points): 15 s on 16 vCPUs (Intel Xeon)."]}}